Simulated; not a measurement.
{"formula": "BaYPdSe3", "space_group": "P2_1/m", "property": "electric field gradients and quadrupole couplings", "method": {"name": "r²SCAN+rVV10", "program": "dft", "known_error": "In our tests on 74 crystals, 83 quadrupole couplings of various elements lay typically 10% from the measured ones, and within 25% four times in five, though small ones can be far off."}, "notes": ["The gradients are for atoms at rest. Vzz is the tensor's principal value of largest size. A coupling is the size of eQVzz/h, for the isotope's tabulated quadrupole moment Q (Stone, IAEA, INDC(NDS)-0833, 2021). A site's number counts its element's sites in the structure's order."], "caution": "Some of these results are doubtful; see the notes after them.", "structure": {"cell": {"a": 8.615, "b": 4.211, "c": 9.364, "beta": 105.82}, "sites": [["Ba", "2e", 0.1952, 0.25, 0.2398], ["Y", "2e", 0.6812, 0.25, 0.157], ["Pd", "2e", 0.0934, 0.25, 0.5698], ["Se", "2e", 0.1066, 0.25, 0.8718], ["Se", "2e", 0.5486, 0.25, 0.8378], ["Se", "2e", 0.7761, 0.25, 0.4742]], "relaxed_in": "r²SCAN+rVV10", "starting_structure": "a calculated one from the Alexandria database"}, "values": {"sites": {"Ba": {"Vzz_1e21_V_per_m2": -3.62, "asymmetry": 0.82, "Vzz_axis": "at 45° to its shortest bond (to Se)", "isotope": "137Ba", "quadrupole_coupling_size_MHz": 20.6, "highest_NQR_line_MHz": 11.4}, "Y": {"Vzz_1e21_V_per_m2": 1.6, "asymmetry": 0.24}, "Pd": {"Vzz_1e21_V_per_m2": null}, "Se1": {"Vzz_1e21_V_per_m2": 5.84, "asymmetry": 0.41}, "Se2": {"Vzz_1e21_V_per_m2": -1.34, "asymmetry": 0.84}, "Se3": {"Vzz_1e21_V_per_m2": -23.0, "asymmetry": 0.01}}}, "ground_state": {"method": "r²SCAN+rVV10", "program": "dft", "energy_above_hull_meV_per_atom": 54, "magnetic_order": "none"}, "notes_on_the_results": {"notes": ["In 10²¹ V/m², Vzz comes out as +11.0 (asymmetry 0.76) at Pd. That isn't given as a value, since it's what is left of large parts that cancel, on which our codes have disagreed.", "At Y, Se1, Se2 and Se3, a coarser mesh of k-points may change the gradient by up to a quarter, or by 0.04 × 10²¹ V/m² where it is small.", "Where the asymmetry is near 1, Vzz's sign and axis say little."]}, "run_times": {"this_property": ["r²SCAN+rVV10 single point with electric field gradients, 2 runs (12 atoms): 19 s (294 k-points) and 72 s (616 k-points) on 16 vCPUs (Intel Xeon)."]}}